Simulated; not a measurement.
{"formula": "CaFe2Al2B", "space_group": "P4/mmm", "property": "magnetic ground state among collinear orders", "method": {"name": "r²SCAN", "program": "dft", "known_error": "On metals of V to Ni other than oxides and halides in our tests, it told rightly whether a magnet has a net moment or is an antiferromagnet in 82 of 96, made strong magnets' net moments 14% too large on average, and gave moments to 13 of 22 that have no magnetic order. Its competing phases and elements may have used any of our builds. Put on one zero, their energies agreed within 0.13 meV per atom in nine of ten, but about one magnetic run in fifty ended in another state."}, "notes": ["The moments are spins alone, and a site's is that within a sphere whose radius is about 0.4 of its atom's shortest bond.", "r²SCAN puts the magnetic metals Cr, Fe and Co too low in energy beside many of their compounds, so one that has been made can seem unstable, most of all where that element is among its competing phases.", "Plain r²SCAN's moments in the antiferromagnetic metals that we tested were about right where the measured ones are large, but 1 to 2 μB too high where those are about 2 μB or less. Plain r²SCAN also gives moments, small or large, to many metals that have no magnetic order."], "caution": "Some of these results are doubtful; see the notes after them.", "structure": {"cell": {"a": 4.011, "c": 5.635}, "sites": [["Ca", "1a", 0, 0, 0], ["Fe", "2e", 0, 0.5, 0.5], ["Al", "2h", 0.5, 0.5, 0.2431], ["B", "1b", 0, 0, 0.5]], "relaxed_in": "r²SCAN", "starting_structure": "a calculated one from the Alexandria database"}, "values": {"magnetic_order": "antiferromagnetic", "kind_of_order_is_decided_in_this_method": true, "net_moment_μB_per_formula_unit": 0.0, "site_moments_μB": {"Fe": [1.84, -1.84]}, "list_of_orders": [{"order": "the ground state's order (spins opposed in half of the Fe–Fe pairs at 2.84 Å and none at 5.64 Å)", "energy_meV_per_magnetic_atom": -49}, {"order": "spins opposed in half of the Fe–Fe pairs at 2.84 Å and all at 5.64 Å", "energy_meV_per_magnetic_atom": -22}, {"order": "spins opposed in none of the Fe–Fe pairs at 2.84 Å and all at 5.64 Å", "energy_meV_per_magnetic_atom": -5.3}, {"order": "parallel spins", "energy_meV_per_magnetic_atom": 0}, {"order": "spins opposed in all of the Fe–Fe pairs at 2.84 Å and all at 5.64 Å", "energy_meV_per_magnetic_atom": 26}]}, "ground_state": {"method": "r²SCAN", "program": "dft", "energy_above_hull_meV_per_atom": 126}, "notes_on_the_results": {"notes": ["By their coarse meshes of k-points, the list's energies can be several meV off.", "Spins are opposed in half of the Fe–Fe pairs at 2.84 Å and in all at 4.01 Å. The spins form alternating (110) layers, 2.8 Å apart.", "This is the lowest state found from 21 collinear starts. The list's distances and energies, per Fe, are from rougher runs with fewer k-points, on one structure close to the final one. With the two compared states relaxed and with the full k-points, this state lies 53 meV per Fe below parallel spins. The list leaves out further states, from +88 up.", "In its magnetic order, a distortion strains the crystal by up to 1.3%, which is averaged out in the structure that is given."]}}